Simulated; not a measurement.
{"formula": "RbGaSnF6", "space_group": "P3", "property": "spin–orbit splittings at the band edges", "method": {"name": "r²SCAN with spin–orbit coupling", "program": "dft", "known_error": "In our tests on 11 semiconductors with no atom heavier than tellurium, r²SCAN's split-off energies were typically 5% under the measured ones (in Carrier and Wei, arXiv:cond-mat/0403409), while its gaps are usually too narrow, and its spin splittings have had only one test against measurement (Sakano et al., arXiv:1205.3005)."}, "notes": ["The bands, and so the gap, were made self-consistent with spin–orbit coupling, with no atom moved.", "Coordinates of k are in the reciprocal axes of the conventional cell.", "The remaining notes are on the crystal's structure and ground state.", "The gap of a halide in r²SCAN is typically 25 to 35% too narrow, by our tests."], "structure": {"cell": {"a": 5.667, "c": 5.285}, "sites": [["Rb", "1a", 0, 0, 0], ["Ga", "1b", "1/3", "2/3", 0.4012], ["Sn", "1c", "2/3", "1/3", 0.483], ["F", "3d", 0.0031, 0.4784, 0.1981], ["F", "3d", 0.1351, 0.7878, 0.5843]], "relaxed_in": "r²SCAN", "starting_structure": "a calculated one from the Alexandria database"}, "values": {"r²SCAN_gap_without_the_coupling_eV": 5.04, "r²SCAN_gap_with_the_coupling_eV": 5.0, "valence_top_at": "H", "conduction_bottom_at": "near k = (0.49, 0.02, 0)", "valence_spin_splitting_meV": 5, "conduction_spin_splitting_meV": 5, "conduction_spin_splitting_coefficient_α_eV_Å": 0.16}, "ground_state": {"method": "r²SCAN", "program": "dft", "energy_above_hull_meV_per_atom": 33, "magnetic_order": "none"}, "notes_on_the_results": {"notes": ["Without the coupling, neither edge is a threefold level that lies clear of the other bands, so no split-off energy is given.", "Spins at the valence edge: the band's two branches lie 4.6 meV apart. The edge is a valley away from the k-points at which time reversal makes them meet, so it has no linear coefficient. Of such points the band comes nearest to the edge at L, 88 meV lower, near which its branches part by 2αk, with α of 0.05 eV Å along [2 1 0], under 0.05 roughly along [0 1 0], and next to nothing at right angles to both.", "Spins at the conduction edge: the band's two branches lie 5.1 meV apart. The edge lies 0.018 Å⁻¹ from M, where time reversal makes them meet, and 1.4 meV lower than the band there. Near M they part by 2αk, with a linear coefficient α of 0.16 eV Å roughly across [0 0 1] and next to nothing along it. The spins mix Rashba's pattern with Dresselhaus's. Their component along any one axis makes up at most 54% of their squared length, with each direction of k weighted by its splitting squared. The points that are equivalent to it, or nearly, have other axes, and over them all the share is 48%. Rashba's pattern makes up 38% of the spins' squared length, with the same weights."]}, "run_times": {"this_property": ["r²SCAN+SOC single point with band energies (9 atoms, 80 k-points, with a search for the band edges over many further k-points): 28 s on 16 vCPUs (Intel Xeon)."]}}